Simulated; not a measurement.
{"formula": "La3PtGa3", "space_group": "Imm2", "property": "relaxed structure and formation energy", "method": {"name": "r²SCAN", "program": "dft", "known_error": "On alloys and other crystals with few anions or none in our tests, it missed measured formation enthalpies by 0.05 eV per atom and volumes by 1.5% on average. Its competing phases and elements may have used any of our builds. Put on one zero, their energies agreed within 0.13 meV per atom in nine of ten, but about one magnetic run in fifty ended in another state."}, "notes": ["A learned potential took the relaxation's first steps, and DFT finished it. No distortion of lower symmetry was looked for, except any that an order of spins or orbitals brings, so the crystal may be unstable against one.", "The values with spin–orbit coupling rest on a further run, with no atom moved and the spins started along c. All the others leave it out.", "The hull is built from a list of measured and predicted phases of these elements, in the same method. Most of those were relaxed by a learned potential and then loosely by DFT, which in a few left the potential's cell as it was.", "In our tests the cohesive energies of 22 transition metals missed by 0.4 eV per atom on average, and a compound carries its elements' errors in proportion.", "The states at the Fermi level are averaged over about 0.1 eV.", "A label such as La1 counts that element's sites, in the structure's order.", "The formation energy is relative to double hcp La, fcc Pt and α-Ga.", "Our list of phases has no other structure of this formula, so none was compared."], "caution": "Some of these results are doubtful; see the notes after them.", "structure": {"cell": {"a": 4.424, "b": 4.375, "c": 18.854}, "sites": [["La", "2a", 0, 0, 0], ["La", "2a", 0, 0, 0.3672], ["La", "2b", 0, 0.5, 0.1816], ["Pt", "2b", 0, 0.5, 0.6114], ["Ga", "2a", 0, 0, 0.5434], ["Ga", "2a", 0, 0, 0.8217], ["Ga", "2b", 0, 0.5, 0.7448]], "relaxed_in": "r²SCAN", "before_relaxation": {"source": "a calculated one from the Alexandria database", "space_group": "Imm2", "cell": {"a": 3.986, "b": 4.546, "c": 19.916}, "sites": [["La", "2a", 0, 0, 0], ["La", "2a", 0, 0, 0.3704], ["La", "2b", 0, 0.5, 0.1773], ["Pt", "2b", 0, 0.5, 0.6141], ["Ga", "2a", 0, 0, 0.5432], ["Ga", "2a", 0, 0, 0.8196], ["Ga", "2b", 0, 0.5, 0.7438]]}}, "values": {"formation_energy_eV_per_atom": -0.833, "energy_above_hull_meV_per_atom": 79, "cohesive_energy_eV_per_atom": 4.55, "band_gap_eV": 0.0, "states_at_fermi_level_per_eV_per_atom": 0.96, "unenhanced_sommerfeld_coefficient_mJ_per_K2_per_mol_of_atoms": 2.25, "density_g_per_cm3": 7.47, "volume_Å3_per_atom": 26.07, "magnetic_order": "ferromagnetic", "kind_of_order_is_decided_in_this_method": false, "net_moment_μB_per_formula_unit": 0.43, "formation_energy_with_spin_orbit_eV_per_atom": -0.832, "band_gap_with_spin_orbit_eV": 0.0, "states_at_fermi_level_with_spin_orbit_per_eV_per_atom": 0.96, "dimensions_of_bonding": 3, "is_polar": true, "nearest_neighbours_Å": {"Pt–Ga": 2.52, "Ga–Ga": 2.62, "La–Pt": 3.05, "La–Ga": 3.2}, "neighbours": {"La1": "2 Pt at 3.05 Å, 5 Ga (4 at 3.22 and 1 at 3.36 Å) and 6 La (4 at 3.99 and 2 at 4.06 Å)", "La2": "7 Ga (2 at 3.20, 4 at 3.23 and 1 at 3.32 Å) and 4 La at 3.99 Å", "La3": "8 Ga (4 at 3.33, 2 at 3.42 and 2 at 3.45 Å) and 4 Pt at 3.38 Å", "Pt": "3 Ga (1 at 2.52 and 2 at 2.54 Å) and 6 La (2 at 3.05 and 4 at 3.38 Å)", "Ga1": "2 Pt at 2.54 Å (119° apart) and 7 La (4 at 3.22, 1 at 3.32 and 2 at 3.42 Å)", "Ga2": "2 Ga at 2.62 Å (113° apart) and 7 La (4 at 3.23, 1 at 3.36 and 2 at 3.45 Å)", "Ga3": "1 Pt at 2.52 Å, 2 Ga at 2.62 Å and 6 La (2 at 3.20 and 4 at 3.33 Å)"}, "lowest_mixture_of_other_formulas": [{"formula": "La2Ga3", "space_group": "Cmcm", "share_of_atoms": 0.714, "formation_energy_eV_per_atom": -0.768, "structure_is_from": "Alexandria"}, {"formula": "LaPt", "space_group": "Cmcm", "share_of_atoms": 0.286, "formation_energy_eV_per_atom": -1.273, "structure_is_from": "the Materials Project"}], "energy_above_that_mixture_meV_per_atom": 79}, "notes_on_the_results": {"notes": ["The magnetic order is undecided, since the lowest states are too close to rank with confidence. DFT often gives a metal weak moments that the real one lacks, so this one's may not be real."]}, "run_times": {"relaxation_and_ground_state": ["The learned potential PET-MAD, first guess at the structure, which DFT may not use (7 atoms): 9 s on 4 vCPUs (AMD EPYC).", "r²SCAN single point, 8 runs (7 atoms): from 8 s (192 k-points, light settings) to 57 s (240 k-points, spin-polarised, light settings) on 4 vCPUs (AMD EPYC), summing to 3.9 min.", "r²SCAN single point, 3 runs (spin-polarised): from 27 s (14 atoms, 120 k-points, light settings) to 33 s (7 atoms, 512 k-points) on 16 vCPUs (AMD EPYC), summing to 88 s.", "r²SCAN relaxation, 2 runs (7 atoms): 16 s (200 k-points, 6 steps) and 52 s (512 k-points, spin-polarised, 5 steps) on 16 vCPUs (AMD EPYC).", "r²SCAN single point with band energies (7 atoms, 512 k-points, bands at 220 k-points, spin-polarised): 33 s on 16 vCPUs (AMD EPYC).", "r²SCAN single point with density of states (7 atoms, 147 k-points, 1,176-point k-mesh for the density of states, spin-polarised): 42 s on 16 vCPUs (Intel Xeon).", "r²SCAN+SOC single point with density of states (7 atoms, 147 k-points, 1,176-point k-mesh for the density of states): 67 s on 16 vCPUs (AMD EPYC).", "Together these used 95 vCPU-minutes."]}}